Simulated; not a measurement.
{"formula": "TiCu4ZnAl2", "space_group": "P4/mmm", "property": "relaxed structure and formation energy", "method": {"name": "r²SCAN", "program": "dft", "known_error": "On alloys and other crystals with few anions or none in our tests, it missed measured formation enthalpies by 0.05 eV per atom and volumes by 1.5% on average. Its competing phases and elements may have used any of our builds. Put on one zero, their energies agreed within 0.13 meV per atom in nine of ten, but about one magnetic run in fifty ended in another state."}, "notes": ["A learned potential took the relaxation's first steps, and DFT finished it. No distortion of lower symmetry was looked for, except any that an order of spins or orbitals brings, so the crystal may be unstable against one.", "The hull is built from a list of measured and predicted phases of these elements, in the same method. Most of those were relaxed by a learned potential and then loosely by DFT, which in a few left the potential's cell as it was.", "In our tests the cohesive energies of 22 transition metals missed by 0.4 eV per atom on average, and a compound carries its elements' errors in proportion.", "The states at the Fermi level are averaged over about 0.1 eV.", "A label such as Al1 counts that element's sites, in the structure's order.", "Our list of phases has no other structure of this formula, so none was compared.", "This is the lowest state found from eight collinear starts."], "structure": {"cell": {"a": 4.028, "c": 6.484}, "sites": [["Ti", "1a", 0, 0, 0], ["Cu", "4i", 0, 0.5, 0.2599], ["Zn", "1d", 0.5, 0.5, 0.5], ["Al", "1b", 0, 0, 0.5], ["Al", "1c", 0.5, 0.5, 0]], "relaxed_in": "r²SCAN", "before_relaxation": {"source": "a calculated one from the Open Quantum Materials Database", "space_group": "P4/mmm", "cell": {"a": 4.206, "c": 6.033}, "sites": [["Ti", "1a", 0, 0, 0], ["Cu", "4i", 0, 0.5, 0.2518], ["Zn", "1d", 0.5, 0.5, 0.5], ["Al", "1b", 0, 0, 0.5], ["Al", "1c", 0.5, 0.5, 0]]}}, "values": {"formation_energy_eV_per_atom": -0.227, "energy_above_hull_meV_per_atom": 49, "cohesive_energy_eV_per_atom": 3.84, "band_gap_eV": 0.0, "states_at_fermi_level_per_eV_per_atom": 0.39, "unenhanced_sommerfeld_coefficient_mJ_per_K2_per_mol_of_atoms": 0.93, "density_g_per_cm3": 6.65, "volume_Å3_per_atom": 13.15, "magnetic_order": "none", "dimensions_of_bonding": 3, "is_polar": false, "nearest_neighbours_Å": {"Cu–Al": 2.55, "Cu–Zn": 2.55, "Ti–Cu": 2.63}, "neighbours": {"Ti": "8 Cu at 2.63 Å and 4 Al at 2.85 Å", "Cu": "2 Zn at 2.55 Å, 4 Al (2 at 2.55 and 2 at 2.63 Å), 2 Ti at 2.63 Å and 4 Cu at 2.85 Å", "Zn": "8 Cu at 2.55 Å and 4 Al at 2.85 Å", "Al1": "8 Cu at 2.55 Å and 4 Zn at 2.85 Å", "Al2": "8 Cu at 2.63 Å and 4 Ti at 2.85 Å"}, "lowest_mixture_of_other_formulas": [{"formula": "Cu9Al4", "space_group": "P-43m", "share_of_atoms": 0.406, "formation_energy_eV_per_atom": -0.23, "structure_is_from": "the Materials Project"}, {"formula": "Cu2TiAl", "space_group": "Fm-3m", "share_of_atoms": 0.365, "formation_energy_eV_per_atom": -0.337, "structure_is_from": "the Materials Project"}, {"formula": "TiZn2Al", "space_group": "P4/mmm", "share_of_atoms": 0.135, "formation_energy_eV_per_atom": -0.357, "structure_is_from": "Alexandria"}, {"formula": "Cu5Zn8", "space_group": "I-43m", "share_of_atoms": 0.094, "formation_energy_eV_per_atom": -0.126, "structure_is_from": "the Materials Project"}], "energy_above_that_mixture_meV_per_atom": 49}, "notes_on_the_results": {"notes": ["The formation energy is relative to ω-Ti (lower in r²SCAN than its usual form), fcc Cu, hcp Zn and fcc Al."]}, "run_times": {"relaxation_and_ground_state": ["The learned potential PET-MAD, first guess at the structure, which DFT may not use (8 atoms): 11 s on 4 vCPUs (Intel Xeon).", "r²SCAN single point, 11 runs: from 5 s (8 atoms, 288 k-points, light settings) to 16 s (16 atoms, 144 k-points, spin-polarised, light settings) on 4 vCPUs, summing to 2.0 min.", "r²SCAN single point, 4 runs (16 atoms, spin-polarised): from 10 s to 18 s (both of those: 144 k-points, light settings) on 16 vCPUs (AMD EPYC), summing to 60 s.", "r²SCAN relaxation, 2 runs (8 atoms, 384 k-points, spin-polarised, 7 steps): 10 to 14 s each on 16 vCPUs (AMD EPYC).", "r²SCAN single point with band energies (8 atoms, 392 k-points, bands at 193 k-points): 12 s on 4 vCPUs (AMD EPYC).", "Together these used 32 vCPU-minutes."]}}